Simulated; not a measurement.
{"formula": "HgCdTe2", "space_group": "P3m1", "property": "point defect", "of": {"defect": "La on Hg's site"}, "method": {"name": "HSE06 supercell at one k-point, with the atoms held where r²SCAN+rVV10 left them after a search in PBEsol, and corrected for its size", "program": "VASP 6.6.1, with our DFT code for the band gap and the permittivities, and pydefect 0.10.1 for the correction", "known_error": "Twenty donors' levels were 0.13 eV from measured ones on average, but the eight deeper than 0.1 eV were 0.3 off and the worst 1.2."}, "notes": ["Charges from +1 to −1 were calculated, in a supercell of 48 atoms whose images lie 11.9 Å apart. There, at one mean-value k-point, away from Γ, VASP relaxed twelve defect structures with PBEsol, and then, with r²SCAN+rVV10, the best at each charge that the defect held. A relaxation stops, often at its first step in the second functional, once it is predicted to gain under 4 meV more in the first or 8 meV in the second, and that gain is counted. One that runs out of steps may have up to 50 meV left. The size correction (after Kumagai and Oba) uses a static permittivity of 14.0 to 14.4 by axis, from our DFT code's perturbation theory with r²SCAN. That functional gives this crystal a direct gap of only 0.24 eV, so the permittivity is a rough one, from a coarse k-mesh that avoids the points of high symmetry.", "VASP then ran HSE06 on two of the defect's structures and on the perfect cell, with the atoms held. Those are the states that were stable in r²SCAN or might become so, with any other spin that lay lowest in PBEsol but that neither of the two could hold, and the hybrid hasn't tested any other charge. The valence-band top is the perfect cell's highest level, moved by r²SCAN's step from its k-point to the true top, and the gap of 0.6 eV is HSE06's by our DFT code. Spin–orbit coupling is left out, and may narrow that gap by up to a few tenths of an eV.", "A shallow level's depth isn't the hybrid's own, since the model takes its mass and permittivity from the study in r²SCAN.", "The remaining notes are on the crystal's structure and ground state.", "With spin–orbit coupling a gap in r²SCAN+rVV10 is usually too narrow, so it needn't be nearer the real one than the gap without."], "caution": "Some of these results are doubtful; see the notes after them.", "values": {"host_band_gap_eV": 0.61, "stable_charges": [1, 0], "transition_levels": [{"charges": "+1/0", "above_valence_band_eV": 0.61, "below_conduction_band_eV": 0.0, "kind": "shallow donor"}]}, "structure": {"cell": {"a": 4.606, "c": 7.556}, "sites": [["Hg", "1a", 0, 0, 0], ["Cd", "1b", "1/3", "2/3", 0.4985], ["Te", "1a", 0, 0, 0.3747], ["Te", "1b", "1/3", "2/3", 0.8731]], "relaxed_in": "r²SCAN+rVV10", "starting_structure": "a calculated one from the Open Quantum Materials Database"}, "ground_state": {"method": "r²SCAN+rVV10", "program": "our DFT code", "energy_above_hull_meV_per_atom": 9, "magnetic_order": "none"}, "notes_on_the_results": {"notes": ["As the Fermi level rises through the gap, the defect's charge goes from +1 to 0. (+1/0) is shallow: no deeper state of its electron was found, and a hydrogen-like model with a calculated band mass of 0.061 free-electron masses binds it by under 0.01 eV. No negative state was found to be stable in the gap.", "Counting from the valence-band top, the study from r²SCAN+rVV10's energies, in the same gap, has (+1/0) shallow, under 0.01 eV from the conduction-band bottom by a hydrogen-like model.", "At a charge of +1, it has 4 Te at 3.09 to 3.23 Å, where Hg had 4 Te at 2.83 Å, and lies 0.7 Å off the site.", "In HSE06 some of the charge is in a band at a charge of 0, so that state is left out.", "Where La has a partly filled d or f shell, its levels are less sure, since its structures and spins come from semilocal functionals, and a hybrid too can misplace such a shell. At a charge of −1 the extra electrons spread widely from each of the search's usual starting structures that settled in PBEsol, whose conduction band lies too low. So four distorted starting structures were relaxed again at a k-point where that band lies 0.44 eV higher. The lowest structure that kept those electrons localised was relaxed in r²SCAN+rVV10 at the usual k-point, and kept them there too.", "These further numbers aren't settled. A state at a charge of 0 isn't counted, since some of the charge is in a band. If it is counted, then by HSE06's own states, at +1 and 0, (+1/0) lies 0.97 eV inside the conduction band. The energy of so spread an electron depends on the cell. At its one k-point, the perfect crystal's lowest empty level lies 1.22 eV above the conduction-band bottom, and the electron gains up to 0.08 eV by exchange with itself.", "With so narrow a gap in r²SCAN the bands are far from parabolic, so the band mass is rough, and so is a shallow level's depth. Only the nearest neighbours are listed, so longer bonds may be left out.", "Another form of this crystal is 5 meV per atom lower, so this one may be unstable to a distortion that this supercell can't hold.", "The remaining notes are on the crystal's structure and ground state.", "In r²SCAN+rVV10, a gap as narrow as this crystal's is often half the real one, or less."]}, "run_times": {"this_property": ["Our DFT code, r²SCAN single point, 2 runs (4 atoms): 4 s (75 k-points) and 8 s (320 k-points) on 4 vCPUs (AMD EPYC).", "Our DFT code, r²SCAN single point with band energies, 4 runs (4 atoms, 196 k-points): from 7 s (bands at 7 k-points) to 11 s (bands at 117 k-points) on 4 vCPUs (AMD EPYC), summing to 35 s.", "Our DFT code, HSE06 single point (4 atoms, 144 k-points): 26 s on 16 vCPUs (AMD EPYC).", "Our DFT code, HSE06 single point with band energies (4 atoms, 144 k-points, bands at 4 k-points): 45 s on 16 vCPUs (AMD EPYC).", "Our DFT code, r²SCAN DFPT permittivity and Born charges with their ground state (4 atoms, 75 k-points): 2.5 min on 4 vCPUs (AMD EPYC).", "Our DFT code, r²SCAN DFPT Γ-point phonons with their ground state (4 atoms, 75 k-points): 6.7 min on 4 vCPUs (AMD EPYC).", "pydefect, finite-size charge corrections, 13 runs: 2 to 3 s each on 4 vCPUs, summing to 29 s.", "Its runs, timed or not, include those on the perfect crystal, and the semilocal search for the defect's structures."]}}